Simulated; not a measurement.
{"formula": "Na2W2O7", "space_group": "Cmc2_1", "property": "infrared spectrum", "method": {"name": "r²SCAN, from the harmonic vibrations at Γ and the Born charges", "program": "dft", "known_error": "In our tests of r²SCAN on 200 measured infrared and Raman lines of 41 crystals, half of the frequencies were within 1.6% and nine in ten within 7%, soft ones worst, but no intensity was compared with a measurement."}, "notes": ["By symmetry, the optical modes are 11A2, seen in Raman spectra alone; and 21A1 + 10B1 + 21B2, seen in both Raman and infrared spectra.", "Only a few kinds of bond are examined in naming a mode's motion, so it may also stretch others.", "The lines are at their harmonic, transverse frequencies. Stability away from Γ wasn't calculated. Intensities are areas, averaged over directions and for a mole of the formula as it's written. A relative one has the largest as 100, and is null where symmetry forbids the line. Brackets give the direction of the field that is absorbed. Only the main shares of the kinetic energy are given.", "The values leave out spin–orbit coupling.", "The remaining notes are on the crystal's structure and ground state.", "A real form can lie above another if it is made at high pressure or temperature. DFT can also misrank two forms, as r²SCAN puts rutile above anatase, and hcp Co above bcc.", "The gap in r²SCAN is typically 20 to 30% too narrow, by our tests."], "values": {"infrared_active_lines": 52, "strongest_line_cm-1": 75, "its_intensity_km_per_mol": 3011, "total_intensity_km_per_mol": 15465, "highest_polar_longitudinal_frequency_cm-1": 973, "lines": [{"frequency_cm-1": 30, "symmetry": "A2", "relative_intensity": null, "raman_active": true, "kinetic_energy": "W 95%"}, {"frequency_cm-1": 31, "symmetry": "A2", "relative_intensity": null, "raman_active": true, "kinetic_energy": "W 98%"}, {"frequency_cm-1": 33, "symmetry": "B1 (∥ a)", "relative_intensity": 0, "raman_active": true, "kinetic_energy": "W 96%"}, {"frequency_cm-1": 48, "symmetry": "B2 (∥ b)", "relative_intensity": 0, "raman_active": true, "kinetic_energy": "W 71%, O 17%"}, {"frequency_cm-1": 69, "symmetry": "A1 (∥ c)", "relative_intensity": 6, "raman_active": true, "kinetic_energy": "W 54%, O 32%"}, {"frequency_cm-1": 75, "symmetry": "B1 (∥ a)", "relative_intensity": 100, "raman_active": true, "kinetic_energy": "O 57%, W 28%"}, {"frequency_cm-1": 87, "symmetry": "A1 (∥ c)", "relative_intensity": 0, "raman_active": true, "kinetic_energy": "W 52%, O 42%"}, {"frequency_cm-1": 105, "symmetry": "A1 (∥ c)", "relative_intensity": 0, "raman_active": true, "kinetic_energy": "Na 45%, W 38%, O 16%"}, {"frequency_cm-1": 108, "symmetry": "B2 (∥ b)", "relative_intensity": 0, "raman_active": true, "kinetic_energy": "Na 59%, W 30%"}, {"frequency_cm-1": 116, "symmetry": "B2 (∥ b)", "relative_intensity": 3, "raman_active": true, "kinetic_energy": "W 50%, Na 27%, O 24%"}, {"frequency_cm-1": 117, "symmetry": "A1 (∥ c)", "relative_intensity": 4, "raman_active": true, "kinetic_energy": "Na 62%, O 19%, W 19%"}, {"frequency_cm-1": 131, "symmetry": "B2 (∥ b)", "relative_intensity": 4, "raman_active": true, "kinetic_energy": "Na 50%, O 30%, W 20%"}, {"frequency_cm-1": 137, "symmetry": "A2", "relative_intensity": null, "raman_active": true, "kinetic_energy": "Na 56%, O 41%"}, {"frequency_cm-1": 145, "symmetry": "A1 (∥ c)", "relative_intensity": 0, "raman_active": true, "kinetic_energy": "Na 71%"}, {"frequency_cm-1": 151, "symmetry": "B1 (∥ a)", "relative_intensity": 20, "raman_active": true, "kinetic_energy": "Na 69%, O 29%"}, {"frequency_cm-1": 158, "symmetry": "B2 (∥ b)", "relative_intensity": 0, "raman_active": true, "kinetic_energy": "Na 59%, W 28%"}, {"frequency_cm-1": 160, "symmetry": "A1 (∥ c)", "relative_intensity": 0, "raman_active": true, "kinetic_energy": "Na 47%, W 38%"}, {"frequency_cm-1": 162, "symmetry": "A2", "relative_intensity": null, "raman_active": true, "kinetic_energy": "Na 92%"}, {"frequency_cm-1": 172, "symmetry": "B1 (∥ a)", "relative_intensity": 19, "raman_active": true, "kinetic_energy": "Na 81%, O 18%"}, {"frequency_cm-1": 173, "symmetry": "A1 (∥ c)", "relative_intensity": 12, "raman_active": true, "kinetic_energy": "Na 84%"}, {"frequency_cm-1": 177, "symmetry": "B2 (∥ b)", "relative_intensity": 2, "raman_active": true, "kinetic_energy": "Na 75%, O 17%"}, {"frequency_cm-1": 194, "symmetry": "A1 (∥ c)", "relative_intensity": 0, "raman_active": true, "kinetic_energy": "O 87%"}, {"frequency_cm-1": 194, "symmetry": "B2 (∥ b)", "relative_intensity": 1, "raman_active": true, "kinetic_energy": "Na 73%, O 15%"}, {"frequency_cm-1": 209, "symmetry": "A2", "relative_intensity": null, "raman_active": true, "kinetic_energy": "O 61%, Na 39%"}, {"frequency_cm-1": 210, "symmetry": "B2 (∥ b)", "relative_intensity": 0, "raman_active": true, "kinetic_energy": "O 69%, Na 21%"}, {"frequency_cm-1": 213, "symmetry": "A1 (∥ c)", "relative_intensity": 3, "raman_active": true, "kinetic_energy": "Na 49%, O 47%"}, {"frequency_cm-1": 236, "symmetry": "A2", "relative_intensity": null, "raman_active": true, "kinetic_energy": "O 97%"}, {"frequency_cm-1": 249, "symmetry": "B1 (∥ a)", "relative_intensity": 0, "raman_active": true, "kinetic_energy": "O 93%"}, {"frequency_cm-1": 254, "symmetry": "B1 (∥ a)", "relative_intensity": 5, "raman_active": true, "kinetic_energy": "O 84%, Na 15%"}, {"frequency_cm-1": 260, "symmetry": "B2 (∥ b)", "relative_intensity": 0, "raman_active": true, "kinetic_energy": "O 96%"}, {"frequency_cm-1": 273, "symmetry": "A1 (∥ c)", "relative_intensity": 16, "raman_active": true, "kinetic_energy": "O 82%"}, {"frequency_cm-1": 276, "symmetry": "A2", "relative_intensity": null, "raman_active": true, "kinetic_energy": "O 95%"}, {"frequency_cm-1": 291, "symmetry": "B2 (∥ b)", "relative_intensity": 0, "raman_active": true, "kinetic_energy": "O 90%"}, {"frequency_cm-1": 296, "symmetry": "B1 (∥ a)", "relative_intensity": 0, "raman_active": true, "kinetic_energy": "O 98%"}, {"frequency_cm-1": 301, "symmetry": "A2", "relative_intensity": null, "raman_active": true, "kinetic_energy": "O 96%"}, {"frequency_cm-1": 307, "symmetry": "A1 (∥ c)", "relative_intensity": 14, "raman_active": true, "kinetic_energy": "O 89%"}, {"frequency_cm-1": 318, "symmetry": "B2 (∥ b)", "relative_intensity": 3, "raman_active": true, "kinetic_energy": "O 84%"}, {"frequency_cm-1": 329, "symmetry": "A1 (∥ c)", "relative_intensity": 0, "raman_active": true, "kinetic_energy": "O 90%"}, {"frequency_cm-1": 344, "symmetry": "A1 (∥ c)", "relative_intensity": 6, "raman_active": true, "kinetic_energy": "O 93%"}, {"frequency_cm-1": 350, "symmetry": "B1 (∥ a)", "relative_intensity": 0, "raman_active": true, "kinetic_energy": "O 98%"}, {"frequency_cm-1": 355, "symmetry": "A2", "relative_intensity": null, "raman_active": true, "kinetic_energy": "O 99%"}, {"frequency_cm-1": 362, "symmetry": "B2 (∥ b)", "relative_intensity": 0, "raman_active": true, "kinetic_energy": "O 93%"}, {"frequency_cm-1": 371, "symmetry": "B2 (∥ b)", "relative_intensity": 19, "raman_active": true, "kinetic_energy": "O 83%, W 15%"}, {"frequency_cm-1": 379, "symmetry": "A1 (∥ c)", "relative_intensity": 1, "raman_active": true, "kinetic_energy": "O 81%, W 17%"}, {"frequency_cm-1": 397, "symmetry": "B2 (∥ b)", "relative_intensity": 0, "raman_active": true, "kinetic_energy": "O 74%, W 23%"}, {"frequency_cm-1": 423, "symmetry": "B2 (∥ b)", "relative_intensity": 0, "raman_active": true, "kinetic_energy": "O 91%"}, {"frequency_cm-1": 427, "symmetry": "A1 (∥ c)", "relative_intensity": 0, "raman_active": true, "kinetic_energy": "O 93%"}, {"frequency_cm-1": 440, "symmetry": "A1 (∥ c)", "relative_intensity": 0, "raman_active": true, "kinetic_energy": "O 89%"}, {"frequency_cm-1": 469, "symmetry": "B2 (∥ b)", "relative_intensity": 0, "raman_active": true, "kinetic_energy": "O 98%"}, {"frequency_cm-1": 573, "symmetry": "A2", "relative_intensity": null, "raman_active": true, "kinetic_energy": "O 100%", "motion": "stretches W–O"}, {"frequency_cm-1": 575, "symmetry": "B1 (∥ a)", "relative_intensity": 37, "raman_active": true, "kinetic_energy": "O 100%", "motion": "stretches W–O"}, {"frequency_cm-1": 623, "symmetry": "A2", "relative_intensity": null, "raman_active": true, "kinetic_energy": "O 100%", "motion": "stretches W–O"}, {"frequency_cm-1": 639, "symmetry": "B2 (∥ b)", "relative_intensity": 31, "raman_active": true, "kinetic_energy": "O 95%", "motion": "stretches W–O"}, {"frequency_cm-1": 645, "symmetry": "A1 (∥ c)", "relative_intensity": 60, "raman_active": true, "kinetic_energy": "O 97%", "motion": "stretches W–O"}, {"frequency_cm-1": 650, "symmetry": "B1 (∥ a)", "relative_intensity": 75, "raman_active": true, "kinetic_energy": "O 100%", "motion": "stretches W–O"}, {"frequency_cm-1": 705, "symmetry": "A1 (∥ c)", "relative_intensity": 9, "raman_active": true, "kinetic_energy": "O 97%", "motion": "stretches W–O"}, {"frequency_cm-1": 786, "symmetry": "B2 (∥ b)", "relative_intensity": 30, "raman_active": true, "kinetic_energy": "O 94%", "motion": "stretches W–O"}, {"frequency_cm-1": 835, "symmetry": "A1 (∥ c)", "relative_intensity": 13, "raman_active": true, "kinetic_energy": "O 92%", "motion": "stretches W–O"}, {"frequency_cm-1": 866, "symmetry": "B2 (∥ b)", "relative_intensity": 0, "raman_active": true, "kinetic_energy": "O 92%", "motion": "stretches W–O"}, {"frequency_cm-1": 917, "symmetry": "B2 (∥ b)", "relative_intensity": 6, "raman_active": true, "kinetic_energy": "O 97%", "motion": "stretches W–O"}, {"frequency_cm-1": 938, "symmetry": "A1 (∥ c)", "relative_intensity": 3, "raman_active": true, "kinetic_energy": "O 94%", "motion": "stretches W–O"}, {"frequency_cm-1": 970, "symmetry": "A1 (∥ c)", "relative_intensity": 0, "raman_active": true, "kinetic_energy": "O 95%", "motion": "stretches W–O"}, {"frequency_cm-1": 971, "symmetry": "B2 (∥ b)", "relative_intensity": 0, "raman_active": true, "kinetic_energy": "O 96%", "motion": "stretches W–O"}]}, "structure": {"cell": {"a": 3.797, "b": 26.664, "c": 5.458}, "sites": [["Na", "4a", 0, 0.0505, 0], ["Na", "4a", 0, 0.2149, 0.4523], ["W", "4a", 0, 0.3405, 0.478], ["W", "4a", 0, 0.4447, 1.0033], ["O", "4a", 0, 0.0476, 0.526], ["O", "4a", 0, 0.147, 1.0024], ["O", "4a", 0, 0.29, 0.6891], ["O", "4a", 0, 0.3064, 0.206], ["O", "4a", 0, 0.3915, 0.809], ["O", "4a", 0, 0.4101, 0.3057], ["O", "4a", 0, 0.4911, 0.7428]], "relaxed_in": "r²SCAN", "starting_structure": "a calculated one from the Materials Project"}, "ground_state": {"method": "r²SCAN", "program": "dft", "energy_above_hull_meV_per_atom": 9, "magnetic_order": "none"}, "notes_on_the_results": {"notes": ["The Born charges, as means over directions and each element's atoms, are 1.18 for Na, 7.56 for W and −2.50 for O. A line's dipole needn't follow from the mean Born charges, since their principal values run from 0.77 to 1.67 for Na, from 5.62 to 9.94 for W and from −7.26 to −0.90 for O.", "The remaining notes are on the crystal's structure and ground state.", "The crystal lies 9 meV per atom above another structure of this formula, a measured one (COD 2106575) in space group Cmce."]}, "run_times": {"this_property": ["r²SCAN DFPT Γ-point phonons, permittivity and Born charges with their ground state (22 atoms, 80 k-points, further k-points of its own for the field's response): 9.7 min on 4 vCPUs (Intel Xeon 6975P-C)."]}}